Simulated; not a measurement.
{"formula": "SrBi3", "space_group": "Pm-3m", "property": "pair of antisites", "of": {"defect": "Bi and Sr on each other's sites", "charge": 0}, "method": {"name": "r²SCAN+rVV10 supercell, relaxed in a fixed cell", "program": "dft", "known_error": "It wasn't checked against measurement; in our tests larger cells changed it by up to 0.52 eV, and may change it by more where the two atoms aren't neighbours or leave their sites."}, "notes": ["Two nearby atoms of unlike elements, from among Bi and Sr, were exchanged in a supercell of 48 atoms that repeats every 12.3 Å, and all atoms were relaxed in the fixed cell.", "The values leave out spin–orbit coupling."], "values": {"energy_to_exchange_two_nearby_atoms_eV": 1.9}, "structure": {"cell": {"a": 5.019}, "sites": [["Sr", "1a", 0, 0, 0], ["Bi", "3c", 0, 0.5, 0.5]], "relaxed_in": "r²SCAN+rVV10", "starting_structure": "a calculated one from the Materials Project"}, "ground_state": {"method": "r²SCAN+rVV10", "program": "dft", "energy_above_hull_meV_per_atom": 35, "magnetic_order": "none"}, "notes_on_the_results": {"notes": ["The pair is Bi–Sr (3.55 Å), whose exchange takes 1.90 eV.", "The mean distance to the atoms that were nearest to each site goes from 3.55 to 3.61 Å with Sr on Bi's site (9 Bi and 3 Sr, which end at 3.41 to 3.99 Å) and from 3.55 to 3.66 Å with Bi on Sr's site (1 Sr and 11 Bi, which end at 3.04 to 4.36 Å). Those atoms are each site's nearest before the swap, and needn't be so afterwards. The only distance that shortens by 0.4 Å or more, to under 3.6 Å, is Bi–Bi, from 3.55 to 3.04 Å. One Bi atom moves by 1.0 Å.", "One Bi lies 6.1 Å away, about as far as the supercell reaches, yet its bond to one Bi, which is 6.1 Å from the defect, goes from 3.55 to 3.33 Å. So the distortion may be that of the defect and its copies together, and a lone one's may differ. A learned potential (PET-OMat) gave DFT its first guess. It also pushed the atoms around this pair to look for other minima, and the lowest that it reached in that way led DFT to the form that counts. Also relaxed: the same pair from its first guess, 0.08 eV higher."]}, "run_times": {"this_property": ["The learned potential PET-OMat, relaxations of a supercell with an antisite pair (48 atoms, 1 defect position): 27 s on 16 vCPUs (AMD EPYC).", "r²SCAN+rVV10 relaxation in a fixed cell, 3 runs (48 atoms, 18 k-points): from 72 s (4 steps) to 2.1 min (8 steps) on 16 vCPUs (AMD EPYC), summing to 4.6 min.", "r²SCAN+rVV10 single point, 2 runs (4 atoms): 8 s (216 k-points) and 17 s (1,152 k-points) on 4 vCPUs (AMD EPYC).", "r²SCAN+rVV10 single point, 2 runs (48 atoms, 96 k-points): 4.0 to 4.5 min each on 16 vCPUs (AMD EPYC).", "Together these used 3.6 vCPU-hours.", "Its runs, timed or not, include those on the perfect crystal."]}}